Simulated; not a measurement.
{"formula": "Ca3Ni6GaB2", "space_group": "R-3m", "property": "optical response and colour of a metal", "method": {"name": "r²SCAN", "program": "dft", "known_error": "In our tests on 21 metals, its reflectance near 633 nm missed the measured one by 4 percentage points in the median, but by 19 to 28 in copper, TiN and AuAl₂, and in an earlier test by 38 in VN."}, "notes": ["The spectrum is that of independent particles, without local fields or spin–orbit coupling. The free electrons' damping isn't calculated, but taken as 0.1 eV. The transitions between bands are smeared by 0.1 eV, and their lifetimes, which would smooth peaks and dips, are left out.", "A reflectance is a flat surface's at normal incidence, and the colour is that of its mirror reflection in daylight. They and ε are means over polarisations. The film is free-standing and has that mean ε, and the sunlight is AM1.5G. The sphere is far smaller than the wavelength, and a value for a range is a mean over photon energy.", "The lowest plasmon is taken as the first energy at which ε₁ rises through zero with an ε₂ under 2, or under 5 if that zero is sharp. The strongest peak of energy loss can lie far higher. Over 8 eV ε₁ often grazes zero, so the plasmon can be many eV wide, and another zero could have counted. Its energy hasn't been tested against measurement."], "values": {"unscreened_plasma_energy_of_free_electrons_eV": 3.37, "least_unscreened_plasma_energy_over_polarisations_eV": 2.72, "polarisation_of_plasmon_and_onset": "along c", "lowest_plasmon_eV": 10.96, "interband_onset_eV": null, "reflectance_percent": {"450 nm": 44, "550 nm": 49, "633 nm": 55, "650 nm": 56}, "permittivity_at_633_nm": {"ε1": -4.7, "ε2": 12}, "interband_ε2": {"0.5 eV": 68, "0.75 eV": 46, "1 eV": 35, "1.25 eV": 30, "1.5 eV": 19, "2 eV": 12, "3 eV": 8.6, "5 eV": 5.6}, "plasmonic_quality_−ε1/ε2_at_633_nm": 0.38, "colour_CIELAB": {"L*": 76, "a*": 2, "b*": 5, "C*": 5}, "sunlight_absorbed_by_an_opaque_piece_percent": 41, "daylight_through_a_10_nm_film_percent": 36, "width_of_hyperbolic_range_eV": 0.0, "absorption_of_a_small_sphere_in_water_um2_per_um3": {"400 to 700 nm": 24, "700 to 1350 nm": 5.9}, "mean_interband_ε2_from_800_to_2500_nm": 36}, "structure": {"cell": {"a": 5.208, "c": 20.917}, "sites": [["Ca", "3a", 0, 0, 0], ["Ca", "6c", 0, 0, 0.144], ["Ni", "18h", 0.1642, 0.8358, 0.3974], ["Ga", "3b", 0, 0, 0.5], ["B", "6c", 0, 0, 0.3306]], "relaxed_in": "r²SCAN", "starting_structure": "a guess, made by putting other elements into another crystal's structure, and relaxing or resizing it with learned potentials"}, "ground_state": {"method": "r²SCAN", "program": "dft", "energy_above_hull_meV_per_atom": 0, "magnetic_order": "none"}, "notes_on_the_results": {"notes": ["The free electrons' plasma energy is 3.37 eV (2.7 across c and 4.4 along c). The plasmon is given for light polarised along c, where the crystal conducts best. That polarisation's ε₁ first rises through zero at 7.09 eV, but with an ε₂ of 3.4 that is too damped to count as a plasmon. With such a loss a zero counts only if its width is under a fifth of its energy, and this one's width is 1.62 eV. The lowest zero that is sharp, or has little loss, is the plasmon at 10.96 eV.", "For light polarised along c, the ε₂ of the transitions between bands is already over 1 at 0.3 eV, the lowest energy that is looked at, so no onset is given. A clear window, in which it stays under 1 just above the plasmon, is looked for only where the plasmon lies under 5 eV.", "At 633 nm, depending on the polarisation, it reflects 53% across c and 59% along c, a contrast of 7 points by the unrounded values.", "The absorption of a small sphere of it in water has no strong, clear peak between 0.5 and 5 eV, but rises to 72 μm² per μm³ by 5 eV. The sphere's plasmon needs ε₁ near −3.5 and a small ε₂.", "From 2.71 eV to 4.46 eV, ε₁ is negative for one polarisation and positive for another, and that is the widest of several such stretches. But to count as hyperbolic it has to be larger in size than ε₂ in both, and no such range is 0.05 eV wide. Within that stretch it comes nearest at 3.79 eV, where ε is 1.2 + 7.6i across c and −1.3 + 8.1i along c."]}, "run_times": {"this_property": ["r²SCAN single point with independent-particle optics (12 atoms, 500 k-points, 177 bands, k·p interpolation between the k-points): 2.4 min on 4 vCPUs (AMD EPYC)."]}}